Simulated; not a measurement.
{"formula": "CaPd3O4", "space_group": "Pm-3n", "property": "surface energy and work function", "of": {"face": "(1 1 0)", "terminations": ["CaO2, with Pd at 1.02 Å beneath it as cut", "Pd, with PdO2 at 1.02 Å beneath it as cut"]}, "method": {"name": "r²SCAN on a slab", "program": "dft", "known_error": "In our r²SCAN tests, work functions were 0.2 eV too low on average and up to 0.7 (37 faces of 16 crystals), and five elements' mean surface energies within 21% of measurement; compounds' are untested."}, "notes": ["The surface stress is rough: in our test on one face of a metal, it went from 0.8 to 1.9 N/m with the mesh and the thickness.", "The cut breaks 12.8 Pd–O (2.04 Å), 8.5 Ca–O (2.49 Å) and 4.3 Pd–Pd (2.88 Å) bonds per nm², for the two new faces together.", "The slab's two sides differ, so its energy and stress are their means, and any pair of numbers is in the order of the terminations.", "The slab is bare and stoichiometric. A learned potential (PET-OMat) chose its cut and starting positions, from which r²SCAN relaxed it, with its middle held. A reconstruction may have been missed, and no other thickness was tried."], "caution": "The crystal's structure or ground state is in some doubt; see the notes after the results.", "structure": {"cell": {"a": 5.762}, "sites": [["Ca", "2a", 0, 0, 0], ["Pd", "6c", 0.25, 0, 0.5], ["O", "8e", 0.25, 0.25, 0.25]], "relaxed_in": "r²SCAN", "starting_structure": "a measured one from the Crystallography Open Database", "slab": {"atoms": 48, "thickness_A": 12.2, "surface_cell": {"a": 5.76, "b": 8.15, "gamma": 90.0}}}, "values": {"mean_surface_energy_J_per_m2": 1.84, "work_function_eV": [4.41, 4.33], "mean_tensile_surface_stress_averaged_over_directions_N_per_m": 2.4, "outer_atoms_move_out_from_slab_middle_A": [{"Ca": -0.06, "O": -0.05}, {"Pd": -0.19}]}, "ground_state": {"method": "r²SCAN", "program": "dft", "energy_above_hull_meV_per_atom": 0, "magnetic_order": "none"}, "notes_on_the_results": {"notes": ["Another cut of this face gives 1.78 J/m².", "The remaining notes are on the crystal's structure and ground state.", "The ground state's bands, in r²SCAN, touch or overlap only slightly, and that functional can close a real gap."]}, "run_times": {"this_property": ["The learned potential PET-OMat, first guess at the structure, which DFT may not use (16 atoms): 11 s on 4 vCPUs (Intel Xeon).", "The learned potential PET-OMat, screening and relaxations of candidate slabs, 4 runs (at most 112 atoms): from 50 s (1 face) to 7.7 min (7 faces) on 16 vCPUs (AMD EPYC), summing to 13 min.", "r²SCAN relaxation in a fixed cell, 4 runs (cell with vacuum): from 43 s (48 atoms, 35 k-points, 4 steps) to 64 s (64 atoms, 25 k-points, 7 steps) on 16 vCPUs (AMD EPYC), summing to 3.7 min.", "r²SCAN single point, 4 runs: from 48 s (64 atoms, 49 k-points, cell with vacuum) to 82 s (48 atoms, 70 k-points, cell with vacuum) on 16 vCPUs, summing to 4.2 min.", "r²SCAN single point, 2 runs (16 atoms): 90 s (1,120 k-points) and 2.5 min (980 k-points) on 4 vCPUs.", "r²SCAN single point (48 atoms, 70 k-points, cell with vacuum): 5 s on one H100 GPU.", "Together these used 5.8 vCPU-hours and 5 s of an H100.", "These runs were for 4 cuts of its faces together."]}}